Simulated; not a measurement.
{"formula": "BeTe", "space_group": "P6_3mc", "property": "refractive index and optical absorption", "method": {"name": "r²SCAN with spin–orbit coupling, by independent particles, with the shift that would give HSE06's gap without the coupling, and without excitons, local fields or phonons", "program": "dft", "known_error": "In our tests it missed 15 measured gaps of compounds of Tl, Pb or Bi by 0.4 eV on average, mostly too low, and eight refractive indices were 4% too high."}, "notes": ["Each transition is smeared by 0.1 eV, which limits how well an onset is placed.", "The onsets share the error of HSE06's gap. In our tests on 150 semiconductors to which it gave 1 to 4 eV, HSE06 missed the measured gap by 0.3 eV on average, and was up to about 1 eV too narrow in ionic ones.", "The remaining notes are on the crystal's structure and ground state.", "The gap in r²SCAN is typically 20 to 30% too narrow, by our tests.", "With spin–orbit coupling a gap in r²SCAN is usually too narrow, so it needn't be nearer the real one than the gap without."], "structure": {"cell": {"a": 3.987, "c": 6.582}, "sites": [["Be", "2b", "1/3", "2/3", 0], ["Te", "2b", "1/3", "2/3", 0.3736]], "relaxed_in": "r²SCAN", "starting_structure": "a calculated one from the Materials Project"}, "values": {"refractive_index_at_long_wavelengths": 2.6, "electronic_permittivity": 6.77, "refractive_index_at_589_nm": 2.75, "refractive_index_at_589_nm_by_polarisation": {"across c": 2.74, "along c": 2.78}, "birefringence_at_long_wavelengths": 0.03, "birefringence_at_589_nm": 0.041, "abbe_number": 15, "onset_of_direct_absorption_at_1_per_μm_eV": 3.84, "onset_above_band_gap_eV": 1.22, "onset_of_direct_absorption_at_10_per_μm_eV": 4.35, "direct_absorption_at_589_nm_per_μm": 0, "efficiency_of_an_ideal_solar_cell_0.5_μm_thick_by_direct_absorption_percent": 0.2}, "measured": ["Measured on BeTe (zinc blende, F-43m): electronic permittivity 7 (298 K, infrared reflection).", "Measured on BeTe (F-43m): refractive index 2.65 (at 589 nm)."], "ground_state": {"method": "r²SCAN", "program": "dft", "energy_above_hull_meV_per_atom": 6, "magnetic_order": "none"}, "notes_on_the_results": {"notes": ["Every transition is moved up by 0.33 eV, which without the coupling would make the least direct gap 3.53 eV, as in HSE06. The coupling narrows r²SCAN's least direct gap by 0.30 eV, to 2.90 eV, which the shift makes 3.23 eV. It narrows r²SCAN's band gap by 0.30 eV, and the same change turns the 2.92 eV in HSE06 into 2.62 eV.", "Direct absorption that is under 1 per μm, but can still matter in a thick piece, begins at the least direct gap of 3.23 eV.", "Some polarisation reaches 1 per μm at 3.79 eV, and at 3.91 eV all of them do, a spread of 0.12 eV. By axis, it is first reached at 3.91 eV across c and 3.79 eV along c.", "Up to 10 eV, the mean ε₂, smoothed, has a peak of 25 at 5.7 eV.", "Sunlight (AM1.5G) offers 4.8 mA/cm² above the band gap of 2.62 eV, of which a film 500 nm thick on a mirror, with no reflection at its front, absorbs 0.1 by direct transitions. With only the radiative loss of a perfect absorber with that gap, a film's efficiency would be 0.2%. With so indirect a gap a real film also absorbs with a phonon's help, as silicon does, and could be far more efficient.", "Without the coupling, by the same functional and shift, absorption would reach 1 per μm at 4.11 eV, which is 1.19 eV above its band gap of 2.92 eV; the index at 589 nm would be 2.74; the Abbe number would be 15.4; a film's efficiency would be 0.0%.", "The remaining notes are on the crystal's structure and ground state.", "The crystal lies 6 meV per atom above another structure of this formula, one from the Materials Project in space group F-43m."]}, "run_times": {"this_property": ["r²SCAN single point (4 atoms, 144 k-points): 3 s on 4 vCPUs (AMD EPYC).", "HSE06 single point (4 atoms, 144 k-points): 6 s on 16 vCPUs (AMD EPYC).", "r²SCAN+SOC single point with band energies (4 atoms, 144 k-points, with a search for the band edges over many further k-points): 4 s on 16 vCPUs (AMD EPYC).", "r²SCAN+SOC single point with independent-particle optics (4 atoms, 245 k-points, 52,920-point k-mesh for the optics, 36 empty bands): 7.7 min on 16 vCPUs (AMD EPYC).", "r²SCAN single point with independent-particle optics (4 atoms, 245 k-points, 52,920-point k-mesh for the optics, 18 empty bands): 67 s on 16 vCPUs (AMD EPYC).", "r²SCAN single point with independent-particle optics (4 atoms, 245 k-points, 18 empty bands): 18 s on 4 vCPUs (AMD EPYC).", "Together these used 2.4 vCPU-hours."]}}